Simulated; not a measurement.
{"formula": "ScB4", "space_group": "P4/mbm", "property": "surface energy and work function", "of": {"face": "(1 0 0)", "termination": "ScB, with B at 0.64 Å beneath it as cut"}, "method": {"name": "r²SCAN on a slab", "program": "dft", "known_error": "In our r²SCAN tests, work functions were 0.2 eV too low on average and up to 0.7 (37 faces of 16 crystals), and five elements' mean surface energies within 21% of measurement; compounds' are untested."}, "notes": ["The surface stress is rough: in our test on one face of a metal, it went from 0.8 to 1.9 N/m with the mesh and the thickness.", "The cut breaks 59.1 Sc–B (2.66 to 3.02 Å), 14.8 Sc–Sc (3.60 Å) and 7.4 B–B (1.67 Å) bonds per nm², for the two new faces together.", "The slab is bare and stoichiometric. A learned potential (PET-OMat) chose its cut and starting positions, from which r²SCAN relaxed it. A reconstruction may have been missed, and no other thickness was tried."], "values": {"surface_energy_J_per_m2": 2.55, "work_function_eV": 4.24, "tensile_surface_stress_averaged_over_directions_N_per_m": 0.0, "outer_atoms_move_out_from_slab_middle_A": {"B": 0.01, "Sc": -0.21}}, "structure": {"cell": {"a": 6.933, "c": 3.905}, "sites": [["Sc", "4g", 0.1791, 0.6791, 0], ["B", "4e", 0, 0, 0.2021], ["B", "4h", 0.4142, 0.9142, 0.5], ["B", "8j", 0.0378, 0.1783, 0.5]], "relaxed_in": "r²SCAN", "starting_structure": "a calculated one from the Alexandria database", "slab": {"atoms": 40, "thickness_A": 13.9, "surface_cell": {"a": 3.9, "b": 6.93, "gamma": 90.0}}}, "ground_state": {"method": "r²SCAN", "program": "dft", "energy_above_hull_meV_per_atom": 24, "magnetic_order": "none"}, "run_times": {"this_property": ["The learned potential PET-OMat, first guess at the structure, which DFT may not use (20 atoms): 9 s on 4 vCPUs (AMD EPYC).", "The learned potential PET-OMat, screening and relaxations of candidate slabs, 5 runs: from 54 s (at most 112 atoms, 1 face) to 3.5 min (at most 112 atoms, 10 faces) on 16 vCPUs, summing to 9.2 min.", "r²SCAN relaxation in a fixed cell, 5 runs (cell with vacuum): from 32 s (60 atoms, 40 k-points, 6 steps) to 63 s (80 atoms, 25 k-points, 7 steps) on 16 vCPUs (AMD EPYC), summing to 3.9 min.", "r²SCAN single point, 8 runs: from 14 s (20 atoms, 1,120 k-points) to 61 s (80 atoms, 49 k-points, cell with vacuum) on 16 vCPUs (AMD EPYC), summing to 4.7 min.", "Together these used 4.8 vCPU-hours.", "These runs were for 5 cuts of its faces together."]}}